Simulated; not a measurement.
{"formula": "Ti3ZnIn", "space_group": "C2/m", "property": "orbital make-up of the electronic states", "method": {"name": "r²SCAN, with Löwdin's projections of the states", "program": "our DFT code", "known_error": "In our tests on 61 crystals, our DFT code and VASP agreed within 0.05 eV on a centre and 1 point on a share nine times in ten, but another choice of orbitals often changes a share by 10 to 60% of itself, and typically moves a centre by 0.1 eV, or by 0.3 for an early metal's d and 0.7 for a metal's p."}, "notes": ["Our DFT code projects the states on free atoms' orbitals, made orthogonal by Löwdin's method, and our own script averages over energy, so counts and shares are approximate.", "A shell's centre is the mean energy of the middle 80% of its filled states, over all its element's atoms, and its marks are the means around their 10% and 90% points. Its count includes its share of the bonds, so a formally empty shell has one too.", "In our tests against measurement (in arXiv:1505.05245 and arXiv:2007.11150), r²SCAN put the d states of Zn and Cd 1.6 to 3.2 eV too high.", "Energies are from the Fermi level, and states are counted down to −17 eV. A shell may have gaps between its marks, so its centre is a mean and needn't be a level. Weight in a distant band can pull a mark far out, and the centre too.", "Densities of states are of both spins, and are converged to about 5%, except beside narrow peaks and in dips. Those at the Fermi level are averaged over about 0.1 eV, so beside a steep edge they take in its tail.", "The rest of the states lies in shells that aren't named, such as most elements' outer s, or in no orbital, as between the atoms. Most metals' empty p shells aren't projected on, so their neighbours' counts and shares take in part of that weight.", "These states are calculated without spin–orbit coupling, which would split In 5p.", "The remaining notes are on the crystal's structure and ground state.", "r²SCAN can give a metal moments that are too large, or that the real one lacks, and can choose the wrong order."], "caution": "The crystal's structure or ground state is in some doubt; see the notes after the results.", "structure": {"cell": {"a": 13.683, "b": 4.512, "c": 5.685, "beta": 96.53}, "sites": [["Ti", "4i", -0.0031, 0, 0.2419], ["Ti", "4i", 0.2032, 0, 0.6658], ["Ti", "4i", 0.3984, 0, 0.049], ["Zn", "4i", 0.1946, 0, 0.1403], ["In", "4i", 0.3987, 0, 0.5464]], "relaxed_in": "r²SCAN", "starting_structure": "a calculated one from the Alexandria database"}, "values": {"filled_shells": {"Ti 3d": {"electrons_per_atom": 3.0, "centre_eV": -1.17, "lower_mark_eV": -3.5, "upper_mark_eV": -0.3}, "Zn 3d": {"electrons_per_atom": 9.9, "centre_eV": -7.16, "lower_mark_eV": -7.3, "upper_mark_eV": -7.0}, "In 5s": {"electrons_per_atom": 1.2, "centre_eV": -6.24, "lower_mark_eV": -8.1, "upper_mark_eV": -3.0}, "In 5p": {"electrons_per_atom": 2.8, "centre_eV": -2.67, "lower_mark_eV": -5.9, "upper_mark_eV": -0.8}}, "states_at_the_fermi_level_per_eV_per_atom": 0.62, "mean_states_per_eV_per_atom_in_ranges_from_the_fermi_level": {"−1.5 to 0 eV": 1.04, "−0.3 to 0 eV": 0.73, "0 to 0.3 eV": 0.52, "0 to 1.5 eV": 0.99}, "shares_at_the_fermi_level_percent": {"Ti 3d": 86, "In 5p": 4, "the rest": 9}, "states_at_the_fermi_level_per_eV_per_atom_of_its_element": {"Ti 3d": 0.89, "Zn 3d": 0.01, "In 5s": 0.009, "In 5p": 0.14}}, "ground_state": {"method": "r²SCAN", "program": "our DFT code", "energy_above_hull_meV_per_atom": 72, "magnetic_order": "antiferromagnetic"}, "notes_on_the_results": {"notes": ["Within 1.5 eV of the Fermi level the density of states, per eV and atom and averaged over about 0.1 eV, is highest (1.51) at −0.80 eV. It stays above half of that from −1.28 to −0.18 eV. Within 1.5 eV of the Fermi level it is lowest (0.46) at +0.30 eV.", "The remaining notes are on the crystal's structure and ground state.", "The crystal's relaxation moved far from the starting structure."]}, "run_times": {"this_property": ["Our DFT code, r²SCAN single point with density of states (20 atoms, 256 k-points, 1,350-point k-mesh for the density of states, spin-polarised): 2.2 min on 16 vCPUs (AMD EPYC)."]}}